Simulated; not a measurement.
{"formula": "Ba3Bi2Se6", "space_group": "C2/m", "property": "refractive index and optical absorption", "method": {"name": "r²SCAN+rVV10 by independent particles, moved to HSE06's gap, without excitons, local fields, phonons or spin–orbit coupling", "program": "dft", "known_error": "In our tests on 54 crystals with direct gaps over 1.2 eV, it missed the refractive index measured below the gap by 3% on average, while Abbe numbers were about a quarter too high, and absorption near the edge was often only half the measured."}, "notes": ["If p, d or f levels of Bi form a band edge, spin–orbit coupling mixes them, which can brighten a weak or forbidden transition, though not one that parity forbids, and can shrink the spread between polarisations.", "The onsets share the error of HSE06's gap. In our tests on 56 compounds of Tl, Pb or Bi, HSE06 without spin–orbit coupling missed the measured gap by 0.5 eV on average, and was usually too wide.", "Coordinates of k are in the reciprocal axes of the conventional cell.", "The remaining notes are on the crystal's structure and ground state.", "The ground state's band edges weren't searched for again with spin–orbit coupling, so its gap with that may be too wide. The ground state's two gaps alone don't show whether spin–orbit coupling has inverted the bands.", "Without spin–orbit coupling, the gap in r²SCAN+rVV10 of a compound of Pb, Bi or Po can be far wider than the real one, as it is in PbTe and Bi₂Te₃.", "With spin–orbit coupling a gap in r²SCAN+rVV10 is usually too narrow, unless the bands are inverted, so it needn't be nearer the real one than the gap without."], "caution": "Some of these results are doubtful; see the notes after them.", "values": {"refractive_index_at_long_wavelengths": 2.87, "electronic_permittivity": 8.22, "refractive_index_at_589_nm": 3.42, "refractive_index_at_589_nm_by_polarisation": {"at 19° from c": 3.15, "at 22° from a": 3.35, "along b": 3.75}, "birefringence_at_long_wavelengths": 0.225, "birefringence_at_589_nm": 0.597, "abbe_number": null, "onset_of_direct_absorption_at_1_per_μm_eV": 1.94, "onset_above_band_gap_eV": 0.71, "onset_of_direct_absorption_at_10_per_μm_eV": 2.6, "direct_absorption_at_589_nm_per_μm": 1.7, "efficiency_of_an_ideal_solar_cell_0.5_μm_thick_by_direct_absorption_percent": 16.9}, "structure": {"cell": {"a": 14.861, "b": 4.388, "c": 22.179, "beta": 92.66}, "sites": [["Ba", "4i", 0.0943, 0, 0.3674], ["Ba", "4i", 0.1573, 0, 0.7623], ["Ba", "4i", 0.3656, 0, 0.0455], ["Bi", "4i", 0.1001, 0, 0.1372], ["Bi", "4i", 0.3663, 0, 0.4498], ["Se", "2a", 0, 0, 0], ["Se", "2c", 0, 0, 0.5], ["Se", "4i", 0.1896, 0, 0.2462], ["Se", "4i", 0.256, 0, 0.5797], ["Se", "4i", 0.275, 0, 0.9042], ["Se", "4i", 0.4383, 0, 0.34], ["Se", "4i", 0.4789, 0, 0.1719]], "relaxed_in": "r²SCAN+rVV10", "starting_structure": "a calculated one from the Open Quantum Materials Database"}, "ground_state": {"method": "r²SCAN+rVV10", "program": "dft", "energy_above_hull_meV_per_atom": 50, "magnetic_order": "none"}, "notes_on_the_results": {"notes": ["Every transition is moved up by 0.28 eV, which makes the least direct gap 1.27 eV, as in HSE06. The band gap in HSE06 is 1.24 eV, and without phonons nothing is absorbed between the two.", "The transition across r²SCAN+rVV10's least direct gap, at the zone-boundary point k = (1, 0, −0.5), is forbidden or nearly so: its Kane energy 2|p|²/m is under 0.01 eV. The first transition at that point whose mean Kane energy is 1 eV or more lies 0.88 eV higher.", "Direct absorption that is under 1 per μm, but can still matter in a thick piece, begins at the least direct gap of 1.27 eV.", "Some polarisation reaches 1 per μm at 1.74 eV, and at 2.17 eV all of them do, a spread of 0.43 eV. The first polarisation lies at 29° from a and the last at 27° from c, 90° apart. In between, the strongest absorption falls back to 0.93 per μm, at 1.84 eV.", "Up to 8 eV, the mean ε₂, smoothed by 0.1 eV, has peaks of 17 at 3.5 eV and 5.1 at 6.6 eV.", "Light of 589 nm lies above the direct gap, so the index there is the real part of a complex one, which we haven't tested and which can change fast with the wavelength. The mean index rises by 0.5259 from 656 to 486 nm, for an Abbe number of 4.6, which doesn't count, since the crystal absorbs at or near those wavelengths.", "Sunlight (AM1.5G) offers 38.3 mA/cm² above the band gap of 1.24 eV, of which a film 500 nm thick on a mirror, with no reflection at its front, absorbs 19.9. With only the radiative loss of a perfect absorber with that gap, a film's efficiency would be 16.9%.", "Spin–orbit coupling, which is left out, narrows the least direct gap by 0.36 eV, and may move the onsets by as much. The absorption at 589 nm could then be much stronger. A solar cell's efficiency could be far from this one."]}, "run_times": {"this_property": ["HSE06 single point with band energies (22 atoms, 20 k-points, bands at 6 k-points): 75 s on 32 vCPUs (AMD EPYC).", "r²SCAN+rVV10 single point with independent-particle optics (22 atoms, 48 k-points, 154 empty bands, k·p interpolation between the k-points): 34 min on 16 vCPUs (AMD EPYC).", "r²SCAN+rVV10 single point with independent-particle optics (22 atoms, 48 k-points, 1 k-point for the optics, 66 empty bands): 99 s on 4 vCPUs (Intel Xeon 6975P-C).", "Together these used 10 vCPU-hours."]}}